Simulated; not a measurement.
{"formula": "InAsF6", "space_group": "R-3", "property": "electronic permittivity and Born charges", "method": {"name": "HSE06 perturbation theory, with the ions held, on the structure from r²SCAN", "program": "dft", "known_error": "In our tests of HSE06 on 19 crystals without moments, the electronic permittivity was typically 2% from the measured one, and at worst 35% too low."}, "notes": ["The indices and the reflectance, at normal incidence, hold well below the gap and above the vibrations, and the polarisability is by Clausius and Mossotti's relation. A single permittivity is a mean over directions, and the single index and the reflectance follow from the mean electronic permittivity. The principal indices are listed lowest first, and the birefringence is their spread.", "Tensors have x along a and y in the plane of a and b, and a Born tensor is that of the atom at its site's listed position, with a row for each direction of the field.", "The structure's stability wasn't tested in HSE06.", "The remaining notes are on the crystal's structure and ground state.", "The gap of a halide in r²SCAN is typically 25 to 35% too narrow, by our tests."], "structure": {"cell": {"a": 7.447, "c": 7.561}, "sites": [["In", "3a", 0, 0, 0], ["As", "3b", 0, 0, 0.5], ["F", "18f", 0.0593, 0.2128, 0.6344]], "relaxed_in": "r²SCAN", "starting_structure": "a calculated one from the Materials Project"}, "values": {"electronic_permittivity": 2.47, "refractive_index": 1.57, "principal_refractive_indices": [1.567, 1.567, 1.582], "birefringence": 0.014, "reflectance_below_the_gap": 0.049, "electronic_polarisability_Å3_per_formula_unit": 9.51, "electronic_permittivity_tensor": [[2.46, 0, 0], [0, 2.46, 0], [0, 0, 2.5]], "born_charges_e": [{"site": "In", "mean": 1.76, "tensor": [[1.76, -0.03, 0], [0.03, 1.76, 0], [0, 0, 1.75]]}, {"site": "As", "mean": 4.28, "tensor": [[4.09, 0.18, 0], [-0.18, 4.09, 0], [0, 0, 4.66]]}, {"site": "F", "mean": -1.01, "tensor": [[-0.64, 0.08, 0.05], [0.12, -1.31, -0.26], [0.05, -0.28, -1.07]]}]}, "ground_state": {"method": "r²SCAN", "program": "dft", "energy_above_hull_meV_per_atom": 279, "magnetic_order": "none"}, "run_times": {"this_property": ["HSE06 single point (8 atoms, 3×3×3 k-mesh): 7 s on 16 vCPUs (Intel Xeon).", "HSE06 DFPT permittivity and Born charges with their ground state (8 atoms, 3×3×3 k-mesh, further k-points of its own for the field's response): 23 s on 16 vCPUs (Intel Xeon).", "Together these used 8.0 vCPU-minutes."]}}